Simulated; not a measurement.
{"formula": "K3PbNp3S8", "space_group": "R-3m", "property": "orbital make-up of the electronic states", "method": {"name": "r²SCAN+rVV10, with Löwdin's projections of the states", "program": "our DFT code", "known_error": "In our tests on 61 crystals, our DFT code and VASP agreed within 0.05 eV on a centre and 1 point on a share nine times in ten, but another choice of orbitals often changes a share by 10 to 60% of itself, and typically moves a centre by 0.1 eV, or by 0.3 for an early metal's d and 0.7 for a metal's p."}, "notes": ["Our DFT code projects the states on free atoms' orbitals, made orthogonal by Löwdin's method, and our own script averages over energy, so counts and shares are approximate.", "A shell's centre is the mean energy of the middle 80% of its filled states, over all its element's atoms, and its marks are the means around their 10% and 90% points. Its count includes its share of the bonds, so a formally empty shell has one too.", "Energies are from the Fermi level, and states are counted down to −12 eV, or −17 for K 3p, Pb 6s, Pb 6p, Np 6d and S 3p. A shell may have gaps between its marks, so its centre is a mean and needn't be a level. Weight in a distant band can pull a mark far out, and the centre too.", "In reality the 5f states of Np are much changed by spin–orbit coupling and by correlation, which are left out, so their figures are only a rough guide.", "Densities of states are of both spins, and are converged to about 5%, except beside narrow peaks and in dips. Those at the Fermi level are averaged over about 0.1 eV, so beside a steep edge they take in its tail.", "The empty d shell of K isn't projected on, though those of Ca, Sr and Ba are. So the other atoms' figures take in part of that weight, and can read up to about a fifth higher than they would beside one of those three.", "The rest of the states lies in shells that aren't named, such as most elements' outer s, or in no orbital, as between the atoms. Most metals' empty p shells aren't projected on, so their neighbours' counts and shares take in part of that weight.", "The d shell of Np is wide enough to take in part of the neighbours' states, so its weight in the filled states and at the Fermi level can be too high.", "These states are calculated without spin–orbit coupling, which would split Pb 6p.", "The remaining notes are on the crystal's structure and ground state.", "A partly filled 5f shell has several states in r²SCAN, and a calculation can end in one that is up to 0.1 eV per atom above the lowest, with another gap and another ranking of the magnetic orders.", "The ground state's moments on neptunium are the spins alone, without the orbital moments that spin–orbit coupling brings. The real moments on neptunium, and their order, may be quite different, or they may vanish.", "r²SCAN puts the filled 5f levels of neptunium too high and the empty ones too low, which can close a gap, and then makes its magnetic order unreliable.", "r²SCAN+rVV10 can give a metal moments that are too large, or that the real one lacks, and can choose the wrong order."], "caution": "The crystal's structure or ground state is in some doubt; see the notes after the results.", "structure": {"cell": {"a": 8.213, "c": 21.608}, "sites": [["K", "9d", 0.5, 0, 0.5], ["Pb", "3a", 0, 0, 0], ["Np", "9e", 0.5, 0, 0], ["S", "6c", 0, 0, 0.2644], ["S", "18h", 0.1555, 0.8445, 0.5988]], "relaxed_in": "r²SCAN+rVV10", "starting_structure": "a calculated one from the Alexandria database"}, "values": {"filled_shells": {"K 3p": {"electrons_per_atom": 6.0, "centre_eV": -14.24, "lower_mark_eV": -14.4, "upper_mark_eV": -14.0}, "Pb 6s": {"electrons_per_atom": 1.9, "centre_eV": -6.78, "lower_mark_eV": -9.7, "upper_mark_eV": -1.0}, "Pb 6p": {"electrons_per_atom": 1.6, "centre_eV": null, "lower_mark_eV": null, "upper_mark_eV": -2.2}, "Np 6d": {"electrons_per_atom": 2.2, "centre_eV": null, "lower_mark_eV": null, "upper_mark_eV": -2.1}, "Np 5f": {"electrons_per_atom": 4.0, "centre_eV": -1.22, "lower_mark_eV": -2.6, "upper_mark_eV": -0.5}, "S 3p": {"electrons_per_atom": 4.7, "centre_eV": -2.85, "lower_mark_eV": -4.0, "upper_mark_eV": -1.7}}, "states_at_the_fermi_level_per_eV_per_atom": 0.29, "mean_states_per_eV_per_atom_in_ranges_from_the_fermi_level": {"−1.5 to 0 eV": 0.52, "−0.3 to 0 eV": 0.22, "0 to 0.3 eV": 0.26, "0 to 1.5 eV": 0.55}, "shares_at_the_fermi_level_percent": {"Np 5f": 87, "S 3p": 6, "Np 6d": 5, "the rest": 2}, "states_at_the_fermi_level_per_eV_per_atom_of_its_element": {"Pb 6s": 0.0, "Pb 6p": 0.019, "Np 6d": 0.067, "Np 5f": 1.26, "S 3p": 0.034}}, "ground_state": {"method": "r²SCAN+rVV10", "program": "our DFT code", "energy_above_hull_meV_per_atom": 38, "magnetic_order": "ferromagnetic", "kind_of_order_is_decided_in_this_method": false}, "notes_on_the_results": {"notes": ["Part of Pb 6p lies far down, among the s bands, which pull its lower mark down to −12.3 eV, and can pull its centre too, which comes out at −4.38 eV, so neither is given as a value.", "Part of Np 6d lies far down, among the s bands, which pull its lower mark down to −12.6 eV, and can pull its centre too, which comes out at −4.82 eV, so neither is given as a value.", "Within 1.5 eV of the Fermi level the density of states, per eV and atom and averaged over about 0.1 eV, is highest (1.27) at −1.10 eV. It stays above half of that from −1.23 to −0.68 eV. Within 1.5 eV of the Fermi level it is lowest (0.033) at −0.35 eV.", "The remaining notes are on the crystal's structure and ground state.", "The magnetic order is undecided, since the lowest states are too close to rank with confidence.", "The gap depends on the order: in r²SCAN+rVV10 and on the same k-points, another state, with opposed spins and no net moment, has a gap of 0.38 eV."]}, "run_times": {"this_property": ["Our DFT code, r²SCAN+rVV10 single point with density of states (15 atoms, 6×6×6 k-mesh, 10×10×10 k-mesh for the density of states, spin-polarised): 2.8 min on 16 vCPUs (Intel Xeon)."]}}